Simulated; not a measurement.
{"formula": "Nb4VB6", "space_group": "Cmmm", "property": "plasma frequency and Fermi velocity", "method": {"name": "r²SCAN", "program": "The DFT code and BoltzTraP2 26.3.1", "known_error": "In our tests on 28 metals, its plasma frequencies missed the measured ones by 13% in the median and were mostly too high, most of all in the magnets Fe and FeSn, at 1.7 and 2.6 times the measured."}, "notes": ["BoltzTraP2 interpolated the bands from 818 irreducible k-points. The sums over the Fermi surface are at 300 K, without spin–orbit coupling. The plasma frequency is Drude's, unscreened. All electrons are taken to have one mean free path λ, which isn't calculated. Correlations that make electrons heavier are left out.", "These are the figures of the magnetic order that is given, and can change much with that order."], "caution": "The crystal's structure or ground state is in some doubt; see the notes after the results.", "values": {"plasma_frequency_eV": 4.46, "rms_fermi_velocity_1e5_m_per_s": 5.02, "resistivity_times_mean_free_path_1e-16_ohm_m2": 13.2, "lowest_plasma_frequency_eV": 4.04, "highest_plasma_frequency_eV": 4.83, "resistivity_times_mean_free_path_along_best_axis_1e-16_ohm_m2": 10.9, "resistivity_times_mean_free_path_along_worst_axis_1e-16_ohm_m2": 15.9, "spin_polarisation_of_current_percent": -1}, "structure": {"cell": {"a": 3.122, "b": 22.594, "c": 3.263}, "sites": [["Nb", "4i", 0, 0.388, 0], ["Nb", "4j", 0, 0.1933, 0.5], ["V", "2a", 0, 0, 0], ["B", "4i", 0, 0.2726, 0], ["B", "4j", 0, 0.0783, 0.5], ["B", "4j", 0, 0.4622, 0.5]], "relaxed_in": "r²SCAN", "starting_structure": "a calculated one from the Open Quantum Materials Database"}, "ground_state": {"method": "r²SCAN", "program": "dft", "energy_above_hull_meV_per_atom": 56, "magnetic_order": "ferromagnetic", "kind_of_order_is_decided_in_this_method": false}, "notes_on_the_results": {"notes": ["The plasma frequency is 4.83 eV along a, 4.48 along b and 4.04 along c, with a root mean square of 4.46.", "The resistivity times λ is 10.9 × 10⁻¹⁶ Ω m² along a, 13.8 along b and 15.9 along c, with a harmonic mean of 13.2.", "The mean plasma frequency is 3.14 eV for the majority spin and 3.17 eV for the minority spin, which add in squares. In these sums the two spins have 0.16 and 0.16 states per eV and atom, with root-mean-square velocities of 4.97 and 5.06 × 10⁵ m/s. With one relaxation time, the current's spin polarisation is 1%, in favour of the minority spin.", "The remaining notes are on the crystal's structure and ground state.", "DFT often gives a metal weak moments that the real one lacks, so this one's may not be real."]}, "run_times": {"this_property": ["r²SCAN single point with band energies, 5 runs (11 atoms, 960 k-points, spin-polarised): from 10 s (bands at 128 k-points) to 22 s (bands at 818 k-points) on 16 vCPUs, summing to 89 s.", "BoltzTraP2, band interpolation and Boltzmann transport, 3 runs (11 atoms, 14 bands): from 10 s (128 irreducible k-points) to 15 s (818 irreducible k-points) on 4 vCPUs (AMD EPYC), summing to 37 s.", "Together these used 26 vCPU-minutes."]}}